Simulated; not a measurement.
{"formula": "MgZrMn2Ge2", "space_group": "P4mm", "property": "orbital make-up of the electronic states", "method": {"name": "r²SCAN, with Löwdin's projections of the states", "program": "our DFT code", "known_error": "In our tests on 61 crystals, our DFT code and VASP agreed within 0.05 eV on a centre and 1 point on a share nine times in ten, but another choice of orbitals often changes a share by 10 to 60% of itself, and typically moves a centre by 0.1 eV, or by 0.3 for an early metal's d and 0.7 for a metal's p."}, "notes": ["Our DFT code projects the states on free atoms' orbitals, made orthogonal by Löwdin's method, and our own script averages over energy, so counts and shares are approximate.", "A shell's centre is the mean energy of the middle 80% of its filled states, over all its element's atoms, and its marks are the means around their 10% and 90% points. Its count includes its share of the bonds, so a formally empty shell has one too.", "Energies are from the Fermi level, and states are counted down to −12 eV, or −17 for Zr 4d, Ge 4s and Ge 4p. A shell may have gaps between its marks, so its centre is a mean and needn't be a level. Weight in a distant band can pull a mark far out, and the centre too.", "Densities of states are of both spins, and are converged to about 5%, except beside narrow peaks and in dips. Those at the Fermi level are averaged over about 0.1 eV, so beside a steep edge they take in its tail.", "The rest of the states lies in shells that aren't named, such as most elements' outer s, or in no orbital, as between the atoms. Most metals' empty p shells aren't projected on, so their neighbours' counts and shares take in part of that weight.", "The remaining notes are on the crystal's structure and ground state.", "r²SCAN can give a metal moments that are too large, or that the real one lacks, and can choose the wrong order.", "r²SCAN's large moments on Mn made several metals' volumes over 5% too large in our tests."], "values": {"filled_shells": {"Zr 4d": {"electrons_per_atom": 3.2, "centre_eV": -2.01, "lower_mark_eV": -6.0, "upper_mark_eV": -0.3}, "Mn 3d": {"electrons_per_atom": 5.7, "centre_eV": -2.65, "lower_mark_eV": -4.3, "upper_mark_eV": -0.8}, "Ge 4s": {"electrons_per_atom": 1.5, "centre_eV": -9.13, "lower_mark_eV": -10.1, "upper_mark_eV": -5.5}, "Ge 4p": {"electrons_per_atom": 3.6, "centre_eV": -3.05, "lower_mark_eV": -5.1, "upper_mark_eV": -0.9}}, "states_at_the_fermi_level_per_eV_per_atom": 0.26, "mean_states_per_eV_per_atom_in_ranges_from_the_fermi_level": {"−1.5 to 0 eV": 0.65, "−0.3 to 0 eV": 0.49, "0 to 0.3 eV": 0.36, "0 to 1.5 eV": 0.5}, "shares_at_the_fermi_level_percent": {"Mn 3d": 42, "Zr 4d": 30, "Ge 4p": 14, "Ge 4s": 1, "the rest": 12}, "states_at_the_fermi_level_per_eV_per_atom_of_its_element": {"Zr 4d": 0.48, "Mn 3d": 0.33, "Ge 4s": 0.006, "Ge 4p": 0.11}}, "structure": {"cell": {"a": 3.905, "c": 6.804}, "sites": [["Mg", "1a", 0, 0, 0], ["Zr", "1b", 0.5, 0.5, 0.3183], ["Mn", "2c", 0.5, 0, 0.6623], ["Ge", "1a", 0, 0, 0.4058], ["Ge", "1b", 0.5, 0.5, 0.9104]], "relaxed_in": "r²SCAN", "starting_structure": "a calculated one from the Open Quantum Materials Database"}, "ground_state": {"method": "r²SCAN", "program": "our DFT code", "energy_above_hull_meV_per_atom": 70, "magnetic_order": "antiferromagnetic"}, "notes_on_the_results": {"notes": ["Within 1.5 eV of the Fermi level the density of states, per eV and atom and averaged over about 0.1 eV, is highest (0.96) at −0.70 eV. It stays above half of that from −1.58 to −0.12 eV, which reaches beyond those 1.5 eV. Within 1.5 eV of the Fermi level it is lowest (0.23) at +0.05 eV."]}, "run_times": {"this_property": ["Our DFT code, r²SCAN single point with density of states (12 atoms, 243 k-points, 1,445-point k-mesh for the density of states, spin-polarised): 43 s on 16 vCPUs (AMD EPYC)."]}}